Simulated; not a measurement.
{"formula": "NbPd7", "space_group": "I4/mmm", "property": "optical response and colour of a metal", "method": {"name": "r²SCAN", "program": "dft", "known_error": "In our tests on 21 metals, its reflectance near 633 nm missed the measured one by 4 percentage points in the median, but by 19 to 28 in copper, TiN and AuAl₂, and in an earlier test by 38 in VN."}, "notes": ["The spectrum is that of independent particles, without local fields or spin–orbit coupling. The free electrons' damping isn't calculated, but taken as 0.1 eV. The transitions between bands are smeared by 0.1 eV, and their lifetimes, which would smooth peaks and dips, are left out.", "A reflectance is a flat surface's at normal incidence, and the colour is that of its mirror reflection in daylight. They and ε are means over polarisations. The film is free-standing and has that mean ε, and the sunlight is AM1.5G. The sphere is far smaller than the wavelength, and a value for a range is a mean over photon energy.", "The lowest plasmon is taken as the first energy at which ε₁ rises through zero with an ε₂ under 2, or under 5 if that zero is sharp. The strongest peak of energy loss can lie far higher. Over 8 eV ε₁ often grazes zero, so the plasmon can be many eV wide, and another zero could have counted. Its energy hasn't been tested against measurement."], "structure": {"cell": {"a": 3.952, "c": 15.49}, "sites": [["Nb", "2a", 0, 0, 0], ["Pd", "2b", 0, 0, 0.5], ["Pd", "4e", 0, 0, 0.2516], ["Pd", "8g", 0, 0.5, 0.1213]], "relaxed_in": "r²SCAN", "starting_structure": "a calculated one from the Alexandria database"}, "values": {"unscreened_plasma_energy_of_free_electrons_eV": 3.81, "least_unscreened_plasma_energy_over_polarisations_eV": 3.68, "polarisation_of_plasmon_and_onset": "none, as they are those of the mean ε", "lowest_plasmon_eV": 8.51, "interband_onset_eV": null, "reflectance_percent": {"450 nm": 63, "550 nm": 64, "633 nm": 67, "650 nm": 68}, "permittivity_at_633_nm": {"ε1": -11, "ε2": 32}, "interband_ε2": {"0.5 eV": 47, "0.75 eV": 57, "1 eV": 61, "1.25 eV": 65, "1.5 eV": 53, "2 eV": 31, "3 eV": 18, "5 eV": 6.1}, "plasmonic_quality_−ε1/ε2_at_633_nm": 0.33, "colour_CIELAB": {"L*": 84, "a*": 3, "b*": 2, "C*": 3}, "sunlight_absorbed_by_an_opaque_piece_percent": 33, "daylight_through_a_10_nm_film_percent": 15, "width_of_hyperbolic_range_eV": 0.0, "absorption_of_a_small_sphere_in_water_um2_per_um3": {"400 to 700 nm": 11, "700 to 1350 nm": 2.6}, "mean_interband_ε2_from_800_to_2500_nm": 58}, "ground_state": {"method": "r²SCAN", "program": "dft", "energy_above_hull_meV_per_atom": 22, "magnetic_order": "none"}, "notes_on_the_results": {"notes": ["The free electrons' plasma energy is 3.81 eV (3.9 across c and 3.7 along c). The mean ε₁ first rises through zero at 0.50 eV, but with an ε₂ of 58 that is too damped to count as a plasmon. The lowest zero that is sharp, or has little loss, is the plasmon at 8.51 eV.", "Up to 8 eV, the mean ε₂ of the transitions between bands has a local peak of 67 at 1.2 eV. It is already over 1 at 0.3 eV, the lowest energy that is looked at, so no onset is given. A clear window, in which it stays under 1 just above the plasmon, is looked for only where the plasmon lies under 5 eV.", "The absorption of a small sphere of it in water has no strong, clear peak between 0.5 and 5 eV, but rises to 88 μm² per μm³ by 5 eV. The sphere's plasmon needs ε₁ near −3.5 and a small ε₂.", "From 1.23 eV to 1.38 eV, ε₁ is negative for one polarisation and positive for another. But to count as hyperbolic it has to be larger in size than ε₂ in both, and no such range is 0.05 eV wide. Within that stretch it comes nearest at 1.31 eV, where ε is −4.2 + 57i across c and 5.0 + 71i along c."]}, "run_times": {"this_property": ["r²SCAN single point with independent-particle optics (8 atoms, 512 k-points, 149 bands, k·p interpolation between the k-points): 2.5 min on 4 vCPUs (AMD EPYC)."]}}